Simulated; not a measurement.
{"material": "amorphous SiO₂/largely crystalline HfO₂ with an oxide layer of Y, at 10.9×10¹⁴ cations/cm²", "family": "thinner and thicker dipole layers between amorphous silica and largely crystalline hafnia", "design": {"dopant": "Y", "codopant": null, "share": 50, "cations": 12}, "added_cations_1e14_per_cm2": {"Y": 10.88}, "method": "Learned potentials made this structure. NEP89 quenched the two films, and PET-MAD relaxed them, and then, with every mass set to 25 u, melted the middle of the stack at 5000 K, held it at 3200 K for 4.5 ps, cooled it to 1400 K in 9 ps and then to 100 K, and relaxed it. r²SCAN at 500 eV (PAW, Γ point, dipole correction) then relaxed it for up to 12 steps, towards 0.12 eV/Å. Atoms tagged 0 stayed where the potentials put them, and those tagged 2 moved as one body. The undoped stacks' and crystalline oxides' values were calculated beforehand in the DFT code, with the same PAW files. A threshold shift is the vacuum step of a blank, which is the same stack with a layer of HfO₂, less this stack's. The blank's layer has as many cations as this one. What HSE06 adds to the blank is taken from a blank with eight. No cell was tested for whether bonds still join the silica to the hafnia.", "check_against_measurements": "At this dose the method failed its check. With La, Al and Y, mean shifts from the blank were 0.37 V off, where predicting no shift gives 0.29, though the three came out in the measured order. From the stack with no layer, which wasn't the check's zero, they were 0.20 V off. The measured values were interpolated or scaled from other doses, and the other elements and quantities are unchecked at this one. Measured with Y alone, in other stacks: −0.14 V for 0.1 nm of its oxide, and −0.22 V for 0.7 nm (Zheng et al., IEEE Transactions on Electron Devices, 2022).", "limits": "There is no silicon channel, gate metal or fixed charge, and the layer was put at the interface by hand. The potentials have no explicit long-range electrostatics. PET-MAD's energies favour large dipoles more than r²SCAN's do, so it probably exaggerates differences between layers. The slab's free faces can set its gap. The melt's height is fixed by an assumed volume for each oxide, which the added thickness mostly repeats.", "note": "This is one small glass. Its step scatters from glass to glass by 0.6 to 1.2 V, depending on the layer, so only the mean of many is a prediction. A state's shares are as the DFT code divides it among the atoms, and another division would give other shares.", "zero_of_the_shifts": "The blank only adds HfO₂ to HfO₂, which should shift nothing, yet its vacuum step lies 0.41 ± 0.05 V from that of the stack with no layer, for an unknown cause. So the zero of these shifts is unsure by about that much, and those from the blank were mostly more negative than the measured ones.", "threshold_shift_of_all_cells_V": {"mean": -0.667, "standard_error": 0.079, "cells": 128, "mean_from_the_stack_with_no_layer": -0.257}, "r2SCAN": {"vacuum_step_hafnia_less_silica_eV": -1.196, "slab_gap_eV": 4.218, "highest_filled_state_shares": {"Si": 0.0, "O": 0.95, "Hf": 0.05, "Y": 0.0}, "lowest_empty_state_shares": {"Si": 0.02, "O": 0.57, "Hf": 0.17, "Y": 0.24}, "threshold_shift_V": 0.491, "largest_force_left_eV_per_angstrom": 0.1, "dopants": {"Y": {"effective_coordination_number": 5.27, "oxygen_bond_angstrom": 2.267, "share_of_its_oxygens_on_Si": 0.4, "share_of_its_oxygens_on_Hf": 0.49}}, "Si_O_Si_bridges": 42, "oxygens_on_one_Si": 13, "O_O_bonds": 0}, "structure_from_the_learned_potentials": {"cell_angstrom": [10.5, 10.5, 31.0], "elements": "Si Si O O Si O Si O O O O O Si O O O Si O O O O Si O O Si O O O O O Si O O O O O O Si O O Si O O O Si O O O O O O Si O Si O O O Si O Si Si O Si Si Si Si Si O Si O Si O O O O Hf O Hf O O Hf O O Hf Hf Hf O Hf Hf O Hf O O O O O O O O Hf Hf O O O Hf Hf O Hf O O O O O Hf O O Hf Hf O O O Hf O O O O O Hf O O O Hf Hf O O O O Hf Hf Hf O O O O O Y O O O Y Y O O O Y Y Y O O O Y O O Y Y O O Y Y O Y O O O", "tags": "111011001010100101001111001110011000111011100111001000000111101000000110222122221111121121111222212122212212221121122211112111211122212211212121111111111111111111111111111111", "positions_angstrom": [[1.434, 6.734, 13.471], [0.033, 4.599, 11.744], [9.456, 7.613, 10.233], [8.092, 8.083, 7.963], [0.2, 2.746, 9.286], [0.309, 8.865, 12.109], [3.524, 4.917, 7.988], [3.116, 3.634, 7.044], [2.343, 9.648, 10.801], [4.098, 6.416, 5.497], [4.225, 3.283, 11.891], [0.769, 2.7, 6.068], [1.888, 9.453, 12.359], [2.774, 8.664, 6.467], [2.64, 6.227, 7.63], [7.688, 1.538, 9.82], [5.498, 5.743, 6.129], [0.428, 4.03, 10.259], [1.29, 6.825, 5.541], [4.812, 10.078, 6.061], [4.936, 10.3, 10.762], [6.864, 7.435, 12.556], [1.032, 0.258, 16.168], [3.042, 1.596, 10.393], [6.309, 0.128, 6.255], [5.06, 5.32, 7.635], [0.269, 2.689, 15.471], [8.465, 7.964, 12.716], [3.503, 4.275, 9.509], [6.863, 2.955, 7.698], [2.055, 2.389, 7.024], [5.236, 2.218, 9.477], [3.677, 10.046, 12.994], [10.346, 6.828, 7.882], [1.585, 2.335, 8.582], [8.13, 5.674, 8.976], [1.372, 0.173, 13.362], [8.79, 1.085, 10.842], [8.544, 1.862, 12.224], [6.619, 6.899, 6.073], [1.392, 1.858, 16.288], [10.228, 1.489, 10.206], [9.051, 3.657, 17.679], [3.594, 10.123, 8.496], [2.75, 7.057, 6.236], [8.972, 5.075, 11.595], [6.889, 6.675, 11.136], [8.685, 9.989, 11.046], [6.418, 1.572, 5.496], [9.166, 7.465, 5.641], [6.74, 4.087, 10.827], [3.431, 10.082, 6.889], [10.021, 4.987, 6.13], [7.791, 7.989, 6.356], [2.642, 0.963, 6.526], [6.151, 4.342, 5.522], [6.517, 0.387, 7.84], [5.159, 10.16, 12.366], [2.359, 8.034, 13.133], [3.471, 0.059, 10.061], [4.02, 2.918, 10.302], [9.66, 3.036, 8.051], [7.675, 5.328, 10.562], [9.029, 7.041, 8.802], [10.364, 6.546, 6.271], [6.956, 3.012, 6.065], [6.589, 1.735, 8.725], [8.534, 3.008, 5.668], [9.867, 3.431, 6.476], [0.408, 3.53, 12.911], [9.392, 8.615, 11.478], [7.341, 9.453, 5.802], [6.047, 7.387, 25.498], [8.439, 9.136, 23.491], [3.239, 0.386, 25.446], [4.728, 8.579, 17.258], [5.718, 2.137, 23.687], [9.856, 0.383, 23.976], [6.046, 0.387, 25.498], [3.189, 9.138, 23.489], [5.973, 5.504, 15.573], [0.048, 5.574, 16.916], [2.422, 4.54, 20.065], [3.093, 2.312, 21.118], [9.608, 2.105, 21.092], [7.19, 9.136, 25.076], [9.782, 7.407, 21.84], [4.101, 4.314, 18.514], [4.605, 7.387, 23.972], [9.03, 9.07, 17.104], [8.401, 8.992, 21.489], [1.351, 2.076, 17.878], [6.988, 0.969, 17.513], [5.718, 5.636, 23.686], [3.189, 2.138, 23.489], [0.797, 0.383, 25.502], [3.189, 5.64, 23.489], [2.833, 8.707, 16.635], [8.487, 3.888, 25.45], [8.57, 5.427, 21.173], [1.942, 5.634, 25.076], [6.046, 3.888, 25.5], [0.467, 9.135, 23.688], [2.148, 7.24, 21.298], [7.192, 5.636, 25.077], [1.942, 2.134, 25.076], [4.187, 2.568, 19.432], [7.191, 2.136, 25.077], [0.797, 3.885, 25.504], [3.237, 3.886, 25.445], [6.655, 8.22, 18.111], [4.615, 7.477, 21.739], [8.438, 2.138, 23.492], [3.448, 5.676, 21.36], [4.318, 8.674, 19.337], [3.238, 7.387, 25.448], [9.854, 7.384, 23.977], [4.606, 3.888, 23.972], [2.342, 5.678, 14.342], [9.353, 8.788, 19.664], [9.898, 3.994, 21.918], [0.558, 7.626, 20.2], [0.466, 5.635, 23.69], [5.119, 9.99, 15.911], [6.526, 6.549, 13.842], [7.308, 7.219, 21.564], [0.466, 2.135, 23.692], [3.318, 9.087, 21.106], [8.032, 3.405, 20.497], [1.597, 9.507, 20.148], [0.798, 7.384, 25.501], [1.943, 9.133, 25.076], [9.854, 3.884, 23.977], [9.478, 0.269, 21.882], [8.488, 7.387, 25.451], [8.488, 0.385, 25.449], [7.455, 5.948, 19.446], [6.047, 7.417, 20.02], [4.606, 0.388, 23.974], [7.838, 9.985, 18.52], [5.717, 9.137, 23.686], [3.862, 0.463, 21.586], [8.438, 5.639, 23.492], [6.878, 9.54, 20.319], [9.159, 0.982, 19.25], [6.479, 3.077, 12.692], [8.644, 10.423, 14.587], [2.788, 2.042, 15.414], [6.016, 8.8, 12.6], [7.301, 2.977, 18.51], [0.52, 10.207, 18.311], [4.707, 6.757, 16.424], [0.356, 7.252, 14.617], [4.717, 5.829, 19.711], [6.854, 0.903, 15.259], [8.922, 6.779, 17.976], [0.7, 4.125, 18.564], [5.884, 0.916, 13.142], [4.209, 3.858, 21.899], [0.867, 5.967, 12.153], [1.872, 6.668, 16.474], [10.074, 5.802, 19.781], [1.09, 2.17, 20.682], [10.088, 1.44, 13.728], [9.007, 8.353, 14.976], [2.571, 4.765, 17.385], [7.695, 2.93, 14.715], [9.258, 4.279, 15.656], [2.981, 10.251, 15.054], [5.768, 4.233, 17.314], [3.067, 3.677, 13.79], [5.102, 4.136, 14.376], [0.764, 7.754, 18.215], [7.928, 6.136, 16.03]]}, "structure_after_r2SCAN": {"cell_angstrom": [10.5, 10.5, 31.0], "elements": "Si Si O O Si O Si O O O O O Si O O O Si O O O O Si O O Si O O O O O Si O O O O O O Si O O Si O O O Si O O O O O O Si O Si O O O Si O Si Si O Si Si Si Si Si O Si O Si O O O O Hf O Hf O O Hf O O Hf Hf Hf O Hf Hf O Hf O O O O O O O O Hf Hf O O O Hf Hf O Hf O O O O O Hf O O Hf Hf O O O Hf O O O O O Hf O O O Hf Hf O O O O Hf Hf Hf O O O O O Y O O O Y Y O O O Y Y Y O O O Y O O Y Y O O Y Y O Y O O O", "tags": "111011001010100101001111001110011000111011100111001000000111101000000110222122221111121121111222212122212212221121122211112111211122212211212121111111111111111111111111111111", "positions_angstrom": [[1.64, 6.544, 13.316], [-0.059, 4.552, 11.772], [9.582, 7.545, 10.211], [8.092, 8.083, 7.963], [0.18, 2.663, 9.268], [0.352, 8.937, 12.137], [3.524, 4.917, 7.988], [3.116, 3.634, 7.044], [2.413, 9.598, 10.738], [4.098, 6.416, 5.497], [4.37, 3.204, 11.862], [0.769, 2.7, 6.068], [2.034, 9.375, 12.3], [2.774, 8.664, 6.467], [2.64, 6.227, 7.63], [7.602, 1.499, 9.906], [5.498, 5.743, 6.129], [0.36, 3.839, 10.367], [1.29, 6.825, 5.541], [4.812, 10.078, 6.061], [5.038, 10.297, 10.664], [6.989, 7.362, 12.523], [1.538, -0.063, 16.037], [3.065, 1.577, 10.42], [6.309, 0.128, 6.255], [5.06, 5.32, 7.635], [0.888, 2.432, 15.236], [8.597, 7.853, 12.642], [3.505, 4.27, 9.514], [6.863, 2.955, 7.698], [2.055, 2.389, 7.024], [5.188, 2.196, 9.38], [3.867, 9.845, 12.856], [10.346, 6.828, 7.882], [1.585, 2.335, 8.582], [8.13, 5.674, 8.976], [1.646, 0.108, 13.318], [8.817, 0.94, 10.749], [8.724, 1.697, 12.155], [6.619, 6.899, 6.073], [1.905, 1.534, 16.119], [10.21, 1.301, 10.016], [9.645, 3.314, 17.374], [3.594, 10.123, 8.496], [2.75, 7.057, 6.236], [8.905, 5.056, 11.579], [6.876, 6.624, 11.099], [8.677, 9.85, 10.917], [6.418, 1.572, 5.496], [9.166, 7.465, 5.641], [6.757, 4.011, 10.701], [3.431, 10.082, 6.889], [10.021, 4.987, 6.13], [7.791, 7.989, 6.356], [2.642, 0.963, 6.526], [6.151, 4.342, 5.522], [6.517, 0.387, 7.84], [5.333, 10.088, 12.246], [2.471, 7.886, 12.926], [3.53, 0.056, 10.048], [4.047, 2.904, 10.287], [9.66, 3.036, 8.051], [7.643, 5.292, 10.511], [9.029, 7.041, 8.802], [10.364, 6.546, 6.271], [6.956, 3.012, 6.065], [6.589, 1.735, 8.725], [8.534, 3.008, 5.668], [9.867, 3.431, 6.476], [0.11, 3.602, 13.064], [9.486, 8.562, 11.434], [7.341, 9.453, 5.802], [6.749, 6.987, 25.208], [9.141, 8.736, 23.201], [3.941, -0.014, 25.156], [5.276, 8.239, 17.064], [6.42, 1.737, 23.397], [10.558, -0.017, 23.686], [6.748, -0.013, 25.209], [3.892, 8.738, 23.199], [6.522, 5.191, 15.461], [0.597, 5.27, 16.691], [3.031, 4.172, 19.766], [3.737, 1.896, 20.839], [10.248, 1.716, 20.858], [7.892, 8.736, 24.786], [10.44, 7.046, 21.575], [4.608, 3.926, 18.233], [5.307, 6.987, 23.682], [9.583, 8.816, 16.908], [9.024, 8.605, 21.217], [1.84, 1.753, 17.706], [7.491, 0.694, 17.36], [6.42, 5.236, 23.396], [3.891, 1.738, 23.199], [1.499, -0.017, 25.212], [3.891, 5.24, 23.2], [3.384, 8.372, 16.448], [9.189, 3.488, 25.16], [9.226, 5.039, 20.901], [2.644, 5.234, 24.787], [6.748, 3.488, 25.21], [1.169, 8.735, 23.399], [2.797, 6.839, 21.007], [7.894, 5.236, 24.787], [2.644, 1.734, 24.787], [4.73, 2.163, 19.111], [7.893, 1.736, 24.787], [1.499, 3.485, 25.215], [3.94, 3.486, 25.155], [7.238, 7.89, 17.853], [5.275, 7.064, 21.463], [9.141, 1.738, 23.202], [4.089, 5.272, 21.068], [4.916, 8.279, 19.107], [3.941, 6.987, 25.158], [10.556, 6.984, 23.687], [5.308, 3.488, 23.682], [2.636, 5.479, 14.065], [9.962, 8.446, 19.41], [10.592, 3.623, 21.628], [1.193, 7.28, 19.952], [1.169, 5.234, 23.4], [5.614, 9.69, 15.733], [6.719, 6.485, 13.822], [7.962, 6.817, 21.274], [1.168, 1.735, 23.402], [3.951, 8.69, 20.87], [8.674, 3.075, 20.272], [2.222, 9.136, 19.943], [1.5, 6.984, 25.212], [2.645, 8.733, 24.786], [10.557, 3.484, 23.688], [10.153, -0.139, 21.604], [9.19, 6.987, 25.161], [9.19, -0.015, 25.159], [8.076, 5.551, 19.149], [6.674, 7.001, 19.744], [5.308, -0.012, 23.684], [8.377, 9.698, 18.303], [6.419, 8.737, 23.396], [4.534, 0.069, 21.301], [9.141, 5.239, 23.202], [7.474, 9.165, 20.093], [9.725, 0.652, 19.033], [6.753, 2.937, 12.554], [8.93, 10.307, 14.496], [3.364, 1.697, 15.357], [6.199, 8.753, 12.509], [7.916, 2.728, 18.283], [1.067, 9.911, 18.165], [5.21, 6.375, 16.346], [0.654, 7.018, 14.536], [5.343, 5.412, 19.428], [7.151, 0.795, 15.161], [9.534, 6.51, 17.726], [1.212, 3.806, 18.269], [6.034, 0.834, 13.05], [4.865, 3.452, 21.594], [0.887, 5.866, 12.048], [2.409, 6.371, 16.262], [10.69, 5.468, 19.512], [1.727, 1.729, 20.453], [10.324, 1.274, 13.613], [9.368, 8.211, 14.815], [3.114, 4.381, 17.03], [8.035, 2.832, 14.626], [9.823, 4.095, 15.319], [3.459, 9.954, 14.953], [6.314, 3.866, 17.104], [3.497, 3.46, 13.862], [5.517, 3.92, 14.257], [1.338, 7.434, 17.968], [8.456, 5.891, 15.795]]}, "run_times": ["melt and quench of 2 cells with the learned potential PET-MAD, 64 runs (174 atoms): 2,222 to 5,512 s each on 4 vCPUs (AMD EPYC, Intel Xeon).", "r²SCAN relaxation, 128 runs (174 atoms): 111 to 937 s each on 16 vCPUs (AMD EPYC, Intel Xeon).", "HSE06 single point, 4 runs (174 atoms): 446 to 554 s each on 16 vCPUs (AMD EPYC)."]}